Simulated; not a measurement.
{"formula": "PdRuF6", "space_group": "P-31c", "property": "band gap", "method": {"name": "HSE06, without phonons or spin–orbit coupling", "program": "dft", "known_error": "In our one test on a magnet of a 4d or 5d metal HSE06's gap was about 2 eV wider than the measured one, and in 44 magnetic insulators of 3d metals it missed by 0.7 eV on average."}, "notes": ["Whether the gap is direct is judged in the zone of the magnetic cell, which is twice as large as the crystal's primitive cell and folds its bands.", "The remaining notes are on the crystal's structure and ground state.", "r²SCAN can choose the wrong magnetic order, or give one to a crystal that really has none."], "caution": "The crystal's structure or ground state is in some doubt; see the notes after the results.", "structure": {"cell": {"a": 4.995, "c": 9.596}, "sites": [["Pd", "2c", "1/3", "2/3", 0.25], ["Ru", "2b", 0, 0, 0], ["F", "12i", 0.0125, 0.317, 0.6182]], "relaxed_in": "r²SCAN", "starting_structure": "a calculated one from the Alexandria database"}, "values": {"band_gap_eV": 2.29, "gap_type": "indirect", "least_direct_gap_eV": 2.34}, "ground_state": {"method": "r²SCAN", "program": "dft", "energy_above_hull_meV_per_atom": 7, "band_gap_eV": 0.52, "magnetic_order": "antiferromagnetic", "kind_of_order_is_decided_in_this_method": false}, "notes_on_the_results": {"notes": ["The remaining notes are on the crystal's structure and ground state.", "The crystal lies 7 meV per atom above another structure of this formula, one from Alexandria in space group R-3.", "The magnetic order is undecided, since the states that were compared may fill their orbitals differently.", "In its magnetic order, a distortion strains the crystal by up to 0.4% and shifts atoms by up to 0.05 Å, which is averaged out in the structure that is given.", "The ground state leaves out spin–orbit coupling, which is strong on Ru, and can change or remove the moments, and with them the order and any gap."]}, "run_times": {"this_property": ["HSE06 single point with band energies (32 atoms, 20 k-points, bands at 9 k-points, spin-polarised): 2.0 min on 16 vCPUs (AMD EPYC)."]}}